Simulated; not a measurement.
{"formula": "ZnIn2Te4", "space_group": "I-4", "property": "relaxed structure and ground state", "method": {"name": "optB88-vdW", "program": "VASP 6.6.1", "in_general": "The crystal is relaxed with density functional theory in VASP, a plane-wave PAW code, using optB88-vdW, a nonlocal van der Waals functional, with spin. DFT starts from a learned potential's guess (PET-MAD or PET-OMat) where that lies near the starting structure, and from the starting structure too where the guess goes far. A few collinear magnetic orders are tried wherever a moment survives, and the relaxation keeps the starting symmetry unless such an order lowers it. All this is at 0 K, for perfectly ordered crystals, without zero-point energy, spin–orbit coupling or a Hubbard U. VASP gives the energies, forces and stresses, and our own optimiser moves the atoms and the cell, with the stress corrected for the finite cutoff.", "caveats": ["Spin–orbit coupling, which is left out, may narrow this gap. In our tests on 257 tellurides, pooled over methods from PBE and r²SCAN to hybrids and G₀W₀, it took 0.2 eV off the gap in the median, and up to 0.6."]}, "structure": {"cell": {"a": 6.217, "c": 12.466}, "sites": [["Zn", "2a", 0, 0, 0], ["In", "2b", 0, 0, 0.5], ["In", "2c", 0, 0.5, 0.25], ["Te", "8g", 0.2103, 0.2678, 0.8664]], "relaxed_in": "optB88-vdW", "starting_structure": "a calculated one from the Materials Project", "before_relaxation": {"space_group": "I-4", "cell": {"a": 6.209, "c": 12.495}, "sites": [["Zn", "2a", 0, 0, 0], ["In", "2b", 0, 0, 0.5], ["In", "2c", 0, 0.5, 0.25], ["Te", "8g", 0.2169, 0.2617, 0.8691]]}}, "values": {"volume_Å3_per_atom": 34.42, "density_g_per_cm3": 5.55, "formation_energy_eV_per_atom": -0.359, "band_gap_eV": 0.74, "least_direct_gap_eV": 0.74, "magnetic_order": "none"}, "notes_on_the_results": {"notes": ["Relaxed ZnIn₂Te₄: space group I-4, 7 atoms in the primitive cell, 34.42 Å³ per atom, 5.55 g/cm³", "Neighbours: Zn has 4 Te at 2.69 Å [ZnTe₄ tetrahedron, angles 104 to 112°]. In1 has 4 Te at 2.85 Å [InTe₄ tetrahedron]. In2 has 4 Te at 2.85 Å [InTe₄ tetrahedron, angles 105 to 119°]. Te has 1 Zn at 2.69 Å and 2 In at 2.85 Å.", "Formation energy: −0.359 eV per atom, from hcp Zn (space group P6_3/mmc), tetragonal In (space group I4/mmm) and trigonal Te (space group P3_121).", "Magnetism: no moments survive from a start with parallel spins.", "Band gap (optB88-vdW): 0.74 eV, direct, at Γ. Spin–orbit coupling, which is left out, may narrow this gap. In our tests on 257 tellurides, pooled over methods from PBE and r²SCAN to hybrids and G₀W₀, it took 0.2 eV off the gap in the median, and up to 0.6."]}, "run_times": {"this_calculation": ["VASP, optB88-vdW single point, 3 runs (7 atoms): from 27 s (16 k-points, spin-polarised, light settings) to 58 s (75 k-points) on 16 vCPUs, summing to 2.4 min.", "The learned potential PET-OMat, finite-difference Hessian to precondition DFT's relaxation (7 atoms): 13 s on 4 vCPUs (AMD EPYC).", "VASP, optB88-vdW relaxation (7 atoms, 36 k-points, 4 steps): 2.0 min on 16 vCPUs (AMD EPYC).", "VASP, optB88-vdW single point with band energies (7 atoms, 75 k-points, bands at 123 k-points): 2.5 min on 16 vCPUs (AMD EPYC).", "Together these used 1.8 vCPU-hours."]}}